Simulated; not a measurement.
{"formula": "Mg2Co5SnB2", "space_group": "P4/mbm", "property": "Mössbauer parameters", "of": {"nucleus": "119Sn"}, "method": {"name": "r²SCAN", "program": "dft", "known_error": "In our tests its isomer shifts missed 27 measured ones by 0.12 mm/s on average, and its splittings were typically a quarter off, and too large for tin(II)."}, "notes": ["The parameters are for atoms at rest. Velocities are for the γ ray of 23.87 keV. The splitting has the sign of eQVzz, for the excited level's tabulated quadrupole moment Q of −132 mb (Stone, IAEA, INDC(NDS)-0833, 2021).", "The hyperfine field rests on the calculated magnetic order, leaves out its orbital and dipolar parts, and isn't given as a value. At Sb in Pd₂MnSb it was 15% too large (Phys. Rev. C 13, OSTI 7362589).", "The isomer shift is against CaSnO₃ or SnO₂, from the density at the nucleus by a straight line that is fitted to the measured shifts of 27 sites. How well it ranks similar crystals hasn't been tested.", "Spin–orbit coupling is left out, which can move the gradients at and beside Sn. In our tests it moved some heavy elements' by next to nothing, and Bi's in Bi₂Se₃ by over half.", "The gradients are those of the magnetic state, whose order, uneven filling of the orbitals or slight distortion can give a site a gradient or an asymmetry that the structure's symmetry forbids.", "A range runs over a site's atoms, which the magnetic state makes differ.", "The remaining notes are on the crystal's structure and ground state.", "r²SCAN puts the magnetic metals Cr, Fe and Co too low in energy beside many of their compounds, so one that has been made can seem unstable, most of all where that element is among its competing phases.", "r²SCAN can give a metal moments that are too large, or that the real one lacks, and can choose the wrong order."], "values": {"sites": {"Sn": {"isomer_shift_mm_per_s": 1.38, "quadrupole_splitting_mm_per_s": -0.96, "Vzz_1e21_V_per_m2": 11.6, "asymmetry": {"from": 0.02, "to": 0.03}, "Vzz_axis": "along c", "contact_hyperfine_field_T": null}}}, "structure": {"cell": {"a": 8.881, "c": 2.893}, "sites": [["Mg", "4g", 0.1763, 0.6763, 0], ["Co", "2c", 0, 0.5, 0.5], ["Co", "8j", 0.0704, 0.2297, 0.5], ["Sn", "2a", 0, 0, 0], ["B", "4g", 0.3814, 0.8814, 0]], "relaxed_in": "r²SCAN", "starting_structure": "a calculated one from the Alexandria database"}, "ground_state": {"method": "r²SCAN", "program": "dft", "energy_above_hull_meV_per_atom": 80, "magnetic_order": "ferrimagnetic", "kind_of_order_is_decided_in_this_method": false}, "notes_on_the_results": {"notes": ["At Sn the calculation gives a contact hyperfine field of size 0.3 to 2.2 T.", "By Löwdin's projections, Sn's valence shell holds 1.37 s and 3.25 p electrons, of which the p orbital along the axis of Vzz holds 0.90 electrons, and the two across it 1.17 each on average. These counts move charge from anions to cations, so they compare only between sites with like neighbours, and to about 0.03 electron. In our tests such counts followed large changes of a gradient, but not always those of about 10%. In a few test crystals an s electron was worth about +3.6 mm/s of shift, and a p electron −0.4."]}, "run_times": {"this_property": ["r²SCAN single point with electric field gradients, 2 runs (20 atoms, spin-polarised): 3.8 min (384 k-points) and 4.9 min (750 k-points) on 16 vCPUs (AMD EPYC).", "r²SCAN single point (20 atoms, 384 k-points, spin-polarised): 3.8 min on 16 vCPUs (AMD EPYC).", "Together these used 3.3 vCPU-hours."]}}